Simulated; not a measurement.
{"formula": "C6H11O5N", "space_group": "P1", "property": "lattice thermal conductivity", "of": {"temperature_K": 300}, "method": {"name": "the phonons' Boltzmann equation with three-phonon, four-phonon and isotope scattering, and wave-like tunnelling between branches, on forces from r²SCAN+rVV10", "program": "The DFT code, phono3py 4.13 and FourPhonon 1.3, with our own scripts for the force constants", "known_error": "In our tests near 300 K, some in PBEsol, crystals that were too anharmonic for this method or had imaginary modes came out at 0.3 to 4 times the measured value."}, "notes": ["An element's sites are numbered in the order in which the structure lists them.", "Wavevectors q are in the reciprocal axes of the conventional cell.", "The remaining notes are on the crystal's structure and ground state.", "In a crystal of molecules, the gap in r²SCAN+rVV10 was typically 35 to 45% narrower than by G₀W₀ in our tests."], "caution": "Some of these results are doubtful; see the notes after them.", "structure": {"cell": {"a": 5.387, "b": 5.767, "c": 6.48, "alpha": 103.04, "beta": 104.6, "gamma": 103.73}, "sites": [["C", "1a", 0, 0, 0], ["C", "1a", 0.0159, 0.7896, 0.1052], ["C", "1a", 0.0889, 0.9239, 0.3574], ["C", "1a", 0.2344, 0.201, 0.3931], ["C", "1a", 0.5213, 0.2959, 0.5507], ["C", "1a", 0.7272, 0.0466, 0.9826], ["H", "1a", 0.0265, 0.9624, 0.8353], ["H", "1a", 0.1137, 0.3127, 0.451], ["H", "1a", 0.1988, 0.3868, 0.1423], ["H", "1a", 0.2226, 0.8413, 0.4537], ["H", "1a", 0.3107, 0.7489, 0.9755], ["H", "1a", 0.4104, 0.2189, 0.1358], ["H", "1a", 0.5149, 0.2795, 0.7146], ["H", "1a", 0.5901, 0.6603, 0.6689], ["H", "1a", 0.6389, 0.1808, 0.4925], ["H", "1a", 0.7812, 0.7469, 0.4334], ["H", "1a", 0.8206, 0.6445, 0.0468], ["O", "1a", 0.2135, 0.6768, 0.0677], ["O", "1a", 0.5215, 0.8699, 0.847], ["O", "1a", 0.6507, 0.5468, 0.5672], ["O", "1a", 0.7238, 0.2475, 0.1015], ["O", "1a", 0.8572, 0.9141, 0.4224], ["N", "1a", 0.2261, 0.2204, 0.1629]], "relaxed_in": "r²SCAN+rVV10", "starting_structure": "a measured one from the Crystallography Open Database"}, "values": {"conductivity_W_per_m_K": null}, "ground_state": {"method": "r²SCAN+rVV10", "program": "dft", "energy_above_hull_meV_per_atom": 180, "magnetic_order": "none"}, "notes_on_the_results": {"notes": ["The conductivity isn't settled, since the calculation gives its phonons a mean width of 28.7% of their frequencies, counting none as over 100%, which is too wide for the method, whose limit is 8%. That width may be the method's error, since the crystal has stiff bonds, with phonons up to 3463 cm⁻¹, and where such bonds swing, as in a molecular ion, this method can overstate four-phonon scattering. Without four-phonon scattering, whose calculated rates are unsure once they are so high, the mean width would be 3.6%. The fitted force constants give no imaginary phonon.", "Much of the heat would pass by tunnelling between modes, which this method overestimates in a crystal of weakly bound layers, chains or molecules. The solution itself came to 1.96 W/(m K), as a mean over directions. That and the figures below may be far off, and count as no values. In our tests, crystals that were too anharmonic mostly came out at 0.4 to 0.9 times their measured conductivities, but CuI at 4 times. The force constants were fitted to the forces in 296 randomly displaced supercells, with Born charges found by perturbation theory with r²SCAN.", "By direction, the solution came to 2.19 W/(m K) along a, 1.79 along b and 2.13 along c, and its principal values are 1.49, 1.78 and 2.60. The lowest lies 39° from the normal to a and b. The lowest isn't settled, since much of it is tunnelling between modes, which this method overestimates across weakly bound layers or chains. The middle principal value, 1.78, may be too high, since 89% of it is tunnelling between modes, which this method overestimates across weakly bound chains or molecules.", "The heat capacity is 1.78 MJ/(m³ K). In displacements as large as classical thermal motion's, the cubic forces are 12% of the harmonic ones. The strongest bonds set that figure, which says little of a loosely held atom. Over all the modes, most of which carry little heat, the phonons' widths are on average 28.7% of their frequencies, and would be 3.6% without four-phonon scattering. Four-phonon collisions make 58% of the scattering of those that carry the heat.", "Half of the heat is carried by phonons below 57 cm⁻¹, and nine tenths below 283, in a spectrum that reaches 3463 and whose widest gap runs from 1670 to 2874. Half is carried by free paths of over 0.93 nm, in modes that hold 1.9% of the heat capacity. Half is carried by phonons that are faster than 1.9 km/s, and half by those that live longer than 0.55 ps. These medians follow whichever modes still carry the heat, so more scattering can raise them.", "By frequency, in steps of 50 cm⁻¹ from zero, the shares of the heat are 34, 29, 12, 8, 4, 5, 1 and 3%, with 3% above 400. By branch, counted from the lowest at each wavevector, the first 6 carry 29, 12, 19, 3, 8 and 5%, and the other 63 together 24%.", "These are the 8 modes with the largest shares of the heat on this mesh of 245 wavevectors, each with its number of equivalent wavevectors, its frequency, speed and lifetime, and their joint share: branch 3 at q = (1/7, 0, −1/5), ×2, 57 cm⁻¹, 4.4 km/s, 1.6 ps, 6.3%; branch 1 at q = (0, 0, 1/5), ×2, 22 cm⁻¹, 2.2 km/s, 5.8 ps, 5.9%; branch 1 at q = (1/7, −1/7, 0), ×2, 21 cm⁻¹, 2.0 km/s, 5.2 ps, 3.8%; branch 3 at q = (0, 1/7, −1/5), ×2, 55 cm⁻¹, 3.7 km/s, 1.3 ps, 3.5%; branch 1 at q = (0, 1/7, 0), ×2, 23 cm⁻¹, 2.6 km/s, 2.8 ps, 3.0%; branch 2 at q = (1/7, −1/7, 0), ×2, 36 cm⁻¹, 3.0 km/s, 1.5 ps, 2.3%; branch 1 at q = (0, 1/7, −1/5), ×2, 28 cm⁻¹, 2.5 km/s, 1.3 ps, 1.5%; branch 1 at q = (1/7, −2/7, 0), ×2, 35 cm⁻¹, 1.9 km/s, 2.6 ps, 1.3%. The modes nearest Γ also stand for the longer waves that the mesh misses, so their shares, and those of the lowest frequencies, depend on the mesh. The four-phonon rates are sampled at random, so the lifetime and share of a mode that is scattered mostly that way can be far off.", "It would be 35% higher without four-phonon scattering, the same with one isotope of each element, and the same by relaxation times. Tunnelling between modes gives 91% of it, or 1.8 W/(m K), which is left out of the shares of the heat above. In grains of 100 nm, whose walls scatter every phonon, it is 1.95 W/(m K), or 99% as much. That includes 1.8 W/(m K) of tunnelling, which was calculated again with the walls' scattering added to the modes' widths. Of the heat in those grains, tunnelling aside, half is carried below 60 cm⁻¹ and nine tenths below 287, and the lowest three branches carry 58%. Tunnelling isn't calculated again for the mean values without four-phonon scattering and with one isotope of each element, but is held at 1.8 W/(m K).", "By the fitted force constants, the lowest optical mode at Γ is 78 cm⁻¹, with 83% of its kinetic energy on O (46% on O1 and 19% on O5) and 12% on C; and the lowest mode of the waves that double the cell, at q = (1/2, 0, 1/2), is 21 cm⁻¹, with 79% of its kinetic energy on O (36% on O1 and 27% on O5) and 13% on C. Under 40 cm⁻¹ the fit can be off by tens of cm⁻¹, and can hide a weak instability. A mode can be low because its atoms are heavy, so these shares needn't show which atom is held most loosely.", "At 300 K its phonons are strongly damped. Heat then also shifts their frequencies, which is left out, and can change the value by a third or more. The widths and the four-phonon share may be too high, and the conductivity too low, since the crystal has stiff bonds, with phonons up to 3463 cm⁻¹, and where such bonds swing, as in a molecular ion, this method can overstate four-phonon scattering. Hydrogen's zero-point motion is large, and its effect on the force constants is left out. In our test, r²SCAN gave LiH 1.5 times its measured conductivity, and NaH 3 times a pressed pellet's.", "Its harmonic spectrum, by frozen waves, leaves it unsettled whether any mode is imaginary. The lowest came out at 18i cm⁻¹ at q = (1/2, 0, 1/2)."]}, "run_times": {"this_property": ["Drawing of randomly displaced supercells: 9 s on 4 vCPUs (Intel Xeon).", "r²SCAN+rVV10 single point, 296 runs: from 4 s (69 atoms, 2×2×2 k-mesh) to 22 s (115 atoms, 2×2×2 k-mesh) on 16 vCPUs, summing to 43 min.", "r²SCAN+rVV10 single point, 4 runs (69 atoms, 4 k-points): 15 to 26 s each on 4 vCPUs (Intel Xeon), summing to 82 s.", "r²SCAN DFPT permittivity and Born charges with their ground state (23 atoms, 60 k-points, further k-points of its own for the field's response): 17 s on 16 vCPUs (Intel Xeon).", "phono3py and FourPhonon, phonon Boltzmann transport with three-phonon scattering and randomly sampled four-phonon processes, after a fit of force constants to given forces (23 atoms, 245 three-phonon q-points): 74 min on 16 vCPUs (Intel Xeon).", "Together these used 32 vCPU-hours."]}}